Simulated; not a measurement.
{"material": "amorphous SiO₂/largely crystalline HfO₂ with an oxide layer of 75% Ta and 25% Pr", "family": "dipole layers between amorphous silica and largely crystalline hafnia", "design": {"dopant": "Pr", "codopant": "Ta", "share": 75}, "added_cations_1e14_per_cm2": {"Pr": 1.81, "Ta": 5.44}, "method": "Learned potentials made this structure. NEP89 quenched the two films, and PET-MAD relaxed them, and then, with every mass set to 25 u, melted the middle of the stack at 5000 K, held it at 3200 K for 4.5 ps, cooled it to 1400 K in 9 ps and then to 100 K, and relaxed it. r²SCAN in our DFT code at 500 eV (PAW, Γ point, dipole correction) then relaxed it for up to 12 steps, towards 0.12 eV/Å. Atoms tagged 0 stayed where the potentials put them, and those tagged 2 moved as one body. The undoped stacks' and crystalline oxides' values were calculated beforehand in our DFT code, with the same PAW files. A threshold shift is the vacuum step of a blank, which is the same stack with a layer of HfO₂, less this stack's. The learned potential is poor for open 4f shells, so it melted La in place of Pr, and only the DFT relaxation tells the two apart. There Pr is trivalent, with its 4f electrons held in the core, so their levels are left out of the gap.", "check_against_measurements": "This method missed its check: for six elements, differences between mean shifts were 0.32 V off, where 0.25 was allowed and predicting no change gives 0.44. That supports a large change's direction, and not its size. The other quantities are unchecked. No measured shift was compared for Pr.", "limits": "There is no silicon channel, gate metal or fixed charge, and the layer was put at the interface by hand. The potentials have no explicit long-range electrostatics. PET-MAD's energies favour large dipoles more than r²SCAN's do, so it probably exaggerates differences between layers. The slab's free faces can set its gap. The melt's height is fixed by an assumed volume for each oxide, which the added thickness mostly repeats.", "note": "This is one small glass. Its step scatters from glass to glass by 0.6 to 1.2 V, depending on the layer, so only the mean of many is a prediction. A state's shares are as our DFT code divides it among the atoms, and another division would give other shares.", "caution": "Some of these results are doubtful; see the notes after them.", "zero_of_the_shifts": "The blank only adds HfO₂ to HfO₂, which should shift nothing, yet its vacuum step lies 0.26 ± 0.05 V from that of the stack with no layer, for an unknown cause. So the zero of these shifts is unsure by about that much, and those from the blank were mostly more negative than the measured ones. This layer's mean shift is negative from the blank and positive from the stack with no layer, so the calculation doesn't show which way it moves a threshold.", "threshold_shift_of_all_cells_V": {"mean": -0.26, "standard_error": 0.074, "cells": 127, "mean_from_the_stack_with_no_layer": 0.009}, "r2SCAN": {"vacuum_step_hafnia_less_silica_eV": -1.492, "slab_gap_eV": 3.426, "highest_filled_state_shares": {"Si": 0.0, "O": 0.95, "Hf": 0.05, "Ta": 0.0, "Pr": 0.0}, "lowest_empty_state_shares": {"Si": 0.0, "O": 0.35, "Hf": 0.03, "Ta": 0.61, "Pr": 0.01}, "threshold_shift_V": -0.53, "largest_force_left_eV_per_angstrom": 0.117, "dopants": {"Pr": {"effective_coordination_number": 5.13, "oxygen_bond_angstrom": 2.398, "share_of_its_oxygens_on_Si": 0.3, "share_of_its_oxygens_on_Hf": 0.4}, "Ta": {"effective_coordination_number": 4.9, "oxygen_bond_angstrom": 1.925, "share_of_its_oxygens_on_Si": 0.17, "share_of_its_oxygens_on_Hf": 0.48}}, "Si_O_Si_bridges": 44, "oxygens_on_one_Si": 8, "O_O_bonds": 0}, "structure_from_the_learned_potentials": {"cell_angstrom": [10.5, 10.5, 30.0], "elements": "Si O Si O Si O Si Si O O O Si O Si O O O Si O O O O Si O Si O O O O Si O O O O O O Si Si Si Si Si O O O O O Si O O O O O O O O O Si O O O Si Si O O O Si O Si O O Si Si O O Hf Hf O O Hf O Hf O O O O Hf Hf O Hf O Hf O O Hf O O O O O Hf O Hf O O O O Hf O O O O Hf O O Hf O O Hf Hf O O Hf O Hf Hf O Hf O O O Hf O O O Hf O O O O O O Hf Hf O Ta O O O Ta O O O O O O O Ta Pr Ta O O Ta O O Ta Pr O O O O", "tags": "01010000111111011111110110011001001011101000011110000010000101001101001012122112212112211222111221112121111122121111221112221212122122122212122211111111111111111111111111", "positions_angstrom": [[3.743, 9.258, 7.409], [2.533, 3.318, 10.218], [0.996, 9.025, 6.568], [4.981, 3.938, 11.025], [5.669, 6.847, 7.575], [3.729, 0.395, 7.622], [1.188, 6.043, 6.248], [9.689, 3.949, 6.017], [10.478, 8.254, 17.277], [4.595, 9.801, 12.08], [9.018, 1.891, 13.163], [8.691, 1.027, 9.448], [1.168, 7.457, 10.338], [1.368, 4.074, 11.059], [6.398, 7.084, 9.0], [5.822, 5.964, 12.543], [4.31, 1.439, 13.615], [6.257, 4.716, 11.673], [0.199, 4.512, 10.04], [8.736, 10.047, 10.106], [7.252, 3.694, 12.475], [0.691, 3.213, 12.259], [3.985, 4.706, 6.37], [7.268, 9.451, 12.428], [10.403, 2.646, 13.563], [5.349, 4.508, 5.444], [6.988, 3.467, 7.277], [8.63, 2.115, 10.657], [2.347, 10.182, 13.222], [10.188, 5.199, 8.682], [9.614, 4.097, 7.644], [9.799, 9.1, 12.278], [8.946, 6.193, 8.967], [3.477, 3.138, 6.608], [2.029, 5.39, 11.731], [4.702, 2.614, 8.69], [4.994, 0.905, 12.22], [9.995, 8.197, 13.612], [4.107, 2.888, 10.185], [4.295, 1.884, 7.305], [7.854, 2.251, 12.09], [2.595, 9.152, 6.26], [4.532, 5.652, 7.62], [8.241, 4.316, 5.311], [0.747, 9.041, 8.178], [4.165, 1.48, 10.972], [1.638, 6.94, 11.839], [8.093, 7.588, 10.94], [0.592, 7.106, 13.069], [8.18, 1.117, 6.273], [0.695, 7.567, 5.901], [9.844, 1.242, 8.282], [0.072, 10.287, 6.079], [0.232, 5.026, 5.43], [2.081, 9.822, 10.648], [2.716, 5.594, 5.844], [6.854, 4.629, 6.126], [5.634, 1.477, 6.493], [7.288, 1.22, 8.684], [10.072, 3.657, 14.776], [9.772, 1.103, 6.631], [8.432, 9.114, 11.408], [5.046, 8.304, 7.072], [3.22, 8.6, 8.802], [7.202, 5.111, 10.427], [7.655, 6.516, 9.832], [6.85, 6.189, 6.636], [1.733, 8.727, 9.464], [0.929, 5.877, 7.859], [10.278, 2.436, 5.833], [2.98, 9.441, 11.956], [7.044, 1.832, 7.188], [2.844, 10.403, 16.008], [3.049, 3.043, 22.676], [2.771, 2.909, 20.596], [1.8, 6.535, 24.262], [5.904, 4.789, 24.686], [6.934, 4.962, 20.804], [2.91, 9.902, 20.571], [0.654, 4.786, 24.689], [1.801, 3.037, 24.262], [9.214, 6.745, 19.069], [8.299, 3.036, 22.677], [4.139, 4.75, 21.069], [9.693, 2.933, 18.952], [9.712, 8.285, 23.158], [7.051, 3.037, 24.263], [7.963, 2.104, 16.252], [0.002, 5.032, 19.081], [0.656, 8.286, 24.683], [4.463, 8.289, 23.158], [5.578, 10.039, 22.873], [4.22, 1.288, 20.966], [5.493, 1.421, 19.334], [6.029, 6.674, 15.638], [0.656, 1.287, 24.685], [8.298, 6.54, 22.676], [7.095, 0.256, 18.521], [5.737, 8.406, 17.667], [5.488, 4.755, 19.472], [3.097, 4.79, 24.634], [9.696, 3.136, 16.645], [0.326, 6.534, 22.873], [4.174, 3.17, 18.98], [6.956, 8.384, 20.405], [4.086, 8.265, 21.048], [8.033, 10.054, 20.514], [9.441, 8.32, 21.072], [0.329, 3.037, 22.872], [3.047, 10.036, 22.675], [8.369, 9.738, 16.277], [9.713, 4.785, 23.159], [3.967, 4.921, 16.947], [6.718, 3.09, 19.09], [0.246, 8.312, 19.435], [9.454, 1.334, 20.97], [8.348, 1.291, 24.634], [1.8, 10.036, 24.26], [7.961, 6.736, 20.648], [1.637, 1.215, 20.913], [4.171, 6.36, 19.064], [9.714, 1.288, 23.159], [5.905, 1.287, 24.688], [7.049, 6.538, 24.261], [8.192, 3.03, 20.529], [3.098, 8.287, 24.633], [2.841, 6.563, 20.547], [3.097, 1.289, 24.628], [4.163, 10.228, 18.891], [8.345, 4.788, 24.631], [4.463, 4.788, 23.159], [9.461, 4.767, 20.89], [8.348, 8.288, 24.634], [8.297, 10.039, 22.677], [0.335, 1.132, 19.341], [5.577, 3.038, 22.874], [3.048, 6.538, 22.676], [5.906, 8.29, 24.685], [6.488, 5.922, 18.146], [0.324, 10.036, 22.873], [2.013, 2.23, 18.668], [4.465, 1.287, 23.157], [7.051, 10.038, 24.263], [5.577, 6.539, 22.871], [6.941, 0.612, 16.674], [6.534, 1.31, 12.147], [6.919, 1.256, 20.815], [0.168, 9.265, 14.711], [2.685, 1.013, 14.544], [2.914, 2.596, 15.738], [9.495, 10.019, 19.078], [1.64, 8.269, 20.903], [9.16, 4.89, 17.303], [0.904, 1.565, 14.26], [8.701, 7.542, 14.323], [0.051, 1.124, 17.056], [2.816, 3.446, 17.345], [8.221, 6.891, 16.713], [4.895, 6.666, 17.14], [5.738, 9.959, 15.617], [5.218, 1.28, 17.206], [10.208, 9.838, 16.418], [1.098, 4.186, 17.318], [1.505, 9.916, 19.003], [4.378, 9.609, 17.074], [6.162, 7.904, 13.533], [1.64, 4.517, 20.306], [3.495, 7.956, 16.687], [2.971, 7.827, 12.179], [1.318, 6.601, 19.058]]}, "structure_after_r2SCAN": {"cell_angstrom": [10.5, 10.5, 30.0], "elements": "Si O Si O Si O Si Si O O O Si O Si O O O Si O O O O Si O Si O O O O Si O O O O O O Si Si Si Si Si O O O O O Si O O O O O O O O O Si O O O Si Si O O O Si O Si O O Si Si O O Hf Hf O O Hf O Hf O O O O Hf Hf O Hf O Hf O O Hf O O O O O Hf O Hf O O O O Hf O O O O Hf O O Hf O O Hf Hf O O Hf O Hf Hf O Hf O O O Hf O O O Hf O O O O O O Hf Hf O Ta O O O Ta O O O O O O O Ta Pr Ta O O Ta O O Ta Pr O O O O", "tags": "01010000111111011111110110011001001011101000011110000010000101001101001012122112212112211222111221112121111122121111221112221212122122122212122211111111111111111111111111", "positions_angstrom": [[3.743, 9.258, 7.409], [2.56, 3.28, 10.125], [0.996, 9.025, 6.568], [5.021, 3.902, 11.021], [5.669, 6.847, 7.575], [3.729, 0.395, 7.622], [1.188, 6.043, 6.248], [9.689, 3.949, 6.017], [10.697, 8.054, 17.154], [4.763, 9.713, 11.87], [9.1, 1.801, 13.061], [8.701, 1.06, 9.444], [1.205, 7.404, 10.303], [1.41, 4.023, 10.981], [6.398, 7.084, 9.0], [5.839, 5.9, 12.588], [4.507, 1.249, 13.566], [6.287, 4.68, 11.697], [0.211, 4.507, 10.026], [8.768, 10.11, 10.162], [7.293, 3.647, 12.486], [0.759, 3.118, 12.147], [3.985, 4.706, 6.37], [7.51, 9.552, 12.596], [10.534, 2.48, 13.439], [5.349, 4.508, 5.444], [6.988, 3.467, 7.277], [8.701, 2.216, 10.581], [2.612, 9.909, 13.234], [10.188, 5.199, 8.682], [9.614, 4.097, 7.644], [9.955, 8.945, 12.171], [8.946, 6.193, 8.967], [3.477, 3.138, 6.608], [2.115, 5.304, 11.66], [4.702, 2.614, 8.69], [5.113, 0.819, 12.102], [10.17, 8.1, 13.539], [4.13, 2.867, 10.184], [4.295, 1.884, 7.305], [7.928, 2.242, 12.018], [2.595, 9.152, 6.26], [4.532, 5.652, 7.62], [8.241, 4.316, 5.311], [0.747, 9.041, 8.178], [4.161, 1.463, 10.978], [1.779, 6.861, 11.758], [7.994, 7.659, 10.96], [0.822, 7.05, 13.058], [8.18, 1.117, 6.273], [0.695, 7.567, 5.901], [9.844, 1.242, 8.282], [0.072, 10.287, 6.079], [0.232, 5.026, 5.43], [2.119, 9.773, 10.665], [2.716, 5.594, 5.844], [6.854, 4.629, 6.126], [5.634, 1.477, 6.493], [7.288, 1.22, 8.684], [10.274, 3.463, 14.69], [9.772, 1.103, 6.631], [8.517, 9.144, 11.445], [5.046, 8.304, 7.072], [3.22, 8.6, 8.802], [7.236, 5.136, 10.472], [7.656, 6.537, 9.846], [6.85, 6.189, 6.636], [1.735, 8.707, 9.462], [0.929, 5.877, 7.859], [10.278, 2.436, 5.833], [3.155, 9.314, 11.85], [7.044, 1.832, 7.188], [2.977, 10.279, 15.957], [3.256, 2.91, 22.54], [2.99, 2.775, 20.459], [2.008, 6.402, 24.127], [6.111, 4.656, 24.55], [7.146, 4.821, 20.673], [3.114, 9.771, 20.438], [0.861, 4.653, 24.553], [2.008, 2.904, 24.126], [9.425, 6.609, 18.938], [8.506, 2.903, 22.541], [4.358, 4.611, 20.926], [9.889, 2.796, 18.824], [9.92, 8.152, 23.022], [7.258, 2.904, 24.127], [8.146, 1.937, 16.141], [0.22, 4.898, 18.949], [0.863, 8.153, 24.547], [4.67, 8.156, 23.022], [5.785, 9.906, 22.737], [4.442, 1.17, 20.836], [5.703, 1.276, 19.203], [6.277, 6.588, 15.555], [0.863, 1.154, 24.55], [8.505, 6.407, 22.54], [7.322, 0.125, 18.4], [5.892, 8.298, 17.597], [5.71, 4.615, 19.331], [3.304, 4.658, 24.499], [9.866, 2.975, 16.545], [0.534, 6.401, 22.737], [4.391, 3.029, 18.828], [7.179, 8.257, 20.265], [4.299, 8.136, 20.907], [8.254, 9.92, 20.37], [9.651, 8.19, 20.933], [0.536, 2.904, 22.736], [3.254, 9.904, 22.539], [8.562, 9.529, 16.22], [9.92, 4.652, 23.024], [4.199, 4.789, 16.827], [6.927, 2.951, 18.966], [0.461, 8.163, 19.308], [9.667, 1.185, 20.828], [8.555, 1.158, 24.498], [2.007, 9.903, 24.124], [8.165, 6.599, 20.51], [1.851, 1.079, 20.783], [4.374, 6.227, 18.929], [9.921, 1.155, 23.023], [6.112, 1.154, 24.552], [7.256, 6.405, 24.126], [8.398, 2.893, 20.399], [3.305, 8.154, 24.497], [3.064, 6.435, 20.417], [3.304, 1.156, 24.492], [4.351, 10.119, 18.771], [8.552, 4.656, 24.495], [4.67, 4.656, 23.023], [9.674, 4.634, 20.756], [8.556, 8.155, 24.499], [8.504, 9.906, 22.541], [0.555, 1.005, 19.211], [5.784, 2.905, 22.738], [3.255, 6.405, 22.54], [6.113, 8.157, 24.549], [6.712, 5.829, 18.053], [0.532, 9.903, 22.737], [2.223, 2.102, 18.544], [4.672, 1.154, 23.021], [7.258, 9.905, 24.128], [5.784, 6.406, 22.735], [7.164, 0.421, 16.546], [6.625, 1.279, 11.909], [7.13, 1.114, 20.685], [0.288, 9.189, 14.644], [2.849, 0.85, 14.451], [3.073, 2.46, 15.612], [9.713, 9.873, 18.894], [1.853, 8.145, 20.77], [9.38, 4.757, 17.164], [1.084, 1.384, 14.03], [8.877, 7.409, 14.23], [0.252, 1.013, 16.946], [3.016, 3.325, 17.212], [8.437, 6.768, 16.623], [5.095, 6.549, 17.02], [5.911, 9.769, 15.474], [5.424, 1.084, 17.067], [10.412, 9.69, 16.391], [1.308, 4.067, 17.208], [1.705, 9.78, 18.854], [4.566, 9.498, 16.941], [6.404, 7.839, 13.514], [1.852, 4.371, 20.172], [3.72, 7.818, 16.509], [3.166, 7.696, 11.971], [1.533, 6.46, 18.953]]}, "notes_on_the_results": {"known_limit": "Where our DFT code holds a lanthanide's 4f shell in the core, it uses pslibrary's PAW files with an added f projector. That projector was set by agreement with VASP, so a repeat in VASP isn't wholly independent. "}, "run_times": ["melt and quench of 2 cells with the learned potential PET-MAD, 64 runs (170 atoms): 3,091 to 5,997 s each on 4 vCPUs (AMD EPYC, Intel Xeon).", "r²SCAN relaxation in our DFT code, 128 runs (170 atoms): 136 to 836 s each on 16 vCPUs (AMD EPYC, Intel Xeon).", "HSE06 single point in our DFT code, 4 runs (170 atoms): 491 to 578 s each on 16 vCPUs (AMD EPYC)."]}